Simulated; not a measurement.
{"formula": "Mg3CdTe4", "space_group": "P-43m", "property": "spin–orbit splittings at the band edges", "method": {"name": "r²SCAN with spin–orbit coupling", "program": "dft", "known_error": "In our tests on 11 semiconductors with no atom heavier than tellurium, r²SCAN's split-off energies were typically 5% under the measured ones (in Carrier and Wei, arXiv:cond-mat/0403409), while its gaps are usually too narrow, and its spin splittings have had only one test against measurement (Sakano et al., arXiv:1205.3005)."}, "notes": ["The bands, and so the gap, were made self-consistent with spin–orbit coupling, with no atom moved.", "The remaining notes are on the crystal's structure and ground state.", "The gap in r²SCAN+rVV10 is typically 20 to 30% too narrow, by our tests.", "With spin–orbit coupling a gap in r²SCAN+rVV10 is usually too narrow, so it needn't be nearer the real one than the gap without."], "values": {"r²SCAN_gap_without_the_coupling_eV": 2.45, "r²SCAN_gap_with_the_coupling_eV": 2.2, "valence_top_at": "Γ", "conduction_bottom_at": "Γ", "valence_split_off_energy_eV": 0.82, "valence_spin_splitting_meV": 0, "conduction_spin_splitting_meV": 0, "conduction_spin_splitting_coefficient_α_eV_Å": "under 0.05"}, "measured": ["Measured on Mg3CdTe4 (alloy, F-43m): band gap 2.8 eV (film)."], "structure": {"cell": {"a": 6.458}, "sites": [["Mg", "3c", 0, 0.5, 0.5], ["Cd", "1a", 0, 0, 0], ["Te", "4e", 0.253, 0.253, 0.253]], "relaxed_in": "r²SCAN+rVV10", "starting_structure": "a calculated one from the Alexandria database"}, "ground_state": {"method": "r²SCAN+rVV10", "program": "dft", "energy_above_hull_meV_per_atom": 2, "magnetic_order": "none"}, "notes_on_the_results": {"notes": ["Without the coupling, the valence edge at Γ is a threefold level. With it, the edge there is fourfold, counting spins, and a twofold level lies 817 meV lower, which is the split-off energy.", "Without the coupling, the conduction edge isn't a threefold level that lies clear of the other bands, so it gets no split-off energy.", "Spins at the valence edge: the band's two branches lie within 1 meV of each other. At Γ the level is fourfold, or nearly, so no one linear coefficient describes it.", "Spins at the conduction edge: the band's two branches lie within 1 meV of each other. Near Γ they have no splitting that is linear in k, or one with a coefficient under 0.05 eV Å."]}, "run_times": {"this_property": ["r²SCAN single point, 2 runs (8 atoms): 6 s (32 k-points) and 12 s (128 k-points) on 4 vCPUs (AMD EPYC).", "r²SCAN single point with band energies, 2 runs (8 atoms, 32 k-points): 7 s (bands at 2 k-points) and 10 s (bands at 19 k-points) on 4 vCPUs (AMD EPYC).", "r²SCAN+SOC single point with band energies (8 atoms, 32 k-points, with a search for the band edges over many further k-points): 24 s on 16 vCPUs (AMD EPYC).", "Together these used 8.7 vCPU-minutes."]}}